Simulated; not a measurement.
{"material": "amorphous SiO₂/largely crystalline HfO₂ with an oxide layer of 75% Sn and 25% Nb", "family": "dipole layers between amorphous silica and largely crystalline hafnia", "design": {"dopant": "Sn", "codopant": "Nb", "share": 25}, "added_cations_1e14_per_cm2": {"Nb": 1.81, "Sn": 5.44}, "method": "Learned potentials made this structure. NEP89 quenched the two films, and PET-MAD relaxed them, and then, with every mass set to 25 u, melted the middle of the stack at 5000 K, held it at 3200 K for 4.5 ps, cooled it to 1400 K in 9 ps and then to 100 K, and relaxed it. r²SCAN at 500 eV (PAW, Γ point, dipole correction) then relaxed it for up to 12 steps, towards 0.12 eV/Å. Atoms tagged 0 stayed where the potentials put them, and those tagged 2 moved as one body. The undoped stacks' and crystalline oxides' values were calculated beforehand in the DFT code, with the same PAW files. A threshold shift is the vacuum step of a blank, which is the same stack with a layer of HfO₂, less this stack's.", "check_against_measurements": "This method missed its check: for six elements, differences between mean shifts were 0.32 V off, where 0.25 was allowed and predicting no change gives 0.44. That supports a large change's direction, and not its size. The other quantities are unchecked. No measured shift was compared for Nb. No measured shift was compared for Sn.", "limits": "There is no silicon channel, gate metal or fixed charge, and the layer was put at the interface by hand. The potentials have no explicit long-range electrostatics. PET-MAD's energies favour large dipoles more than r²SCAN's do, so it probably exaggerates differences between layers. The slab's free faces can set its gap. The melt's height is fixed by an assumed volume for each oxide, which the added thickness mostly repeats.", "note": "This is one small glass. Its step scatters from glass to glass by 0.6 to 1.2 V, depending on the layer, so only the mean of many is a prediction. A state's shares are as the DFT code divides it among the atoms, and another division would give other shares.", "zero_of_the_shifts": "The blank only adds HfO₂ to HfO₂, which should shift nothing, yet its vacuum step lies 0.26 ± 0.05 V from that of the stack with no layer, for an unknown cause. So the zero of these shifts is unsure by about that much, and those from the blank were mostly more negative than the measured ones. This layer's mean shift is negative from the blank and positive from the stack with no layer, so the calculation doesn't show which way it moves a threshold.", "threshold_shift_of_all_cells_V": {"mean": -0.129, "standard_error": 0.076, "cells": 112, "mean_from_the_stack_with_no_layer": 0.129}, "r2SCAN": {"vacuum_step_hafnia_less_silica_eV": -1.778, "slab_gap_eV": 2.691, "highest_filled_state_shares": {"O": 0.94, "Si": 0.0, "Hf": 0.06, "Nb": 0.0, "Sn": 0.0}, "lowest_empty_state_shares": {"O": 0.45, "Si": 0.02, "Hf": 0.05, "Nb": 0.26, "Sn": 0.21}, "threshold_shift_V": -0.166, "largest_force_left_eV_per_angstrom": 0.118, "dopants": {"Nb": {"effective_coordination_number": 4.48, "oxygen_bond_angstrom": 1.921, "share_of_its_oxygens_on_Si": 0.2, "share_of_its_oxygens_on_Hf": 0.6}, "Sn": {"effective_coordination_number": 5.09, "oxygen_bond_angstrom": 2.036, "share_of_its_oxygens_on_Si": 0.41, "share_of_its_oxygens_on_Hf": 0.59}}, "Si_O_Si_bridges": 41, "oxygens_on_one_Si": 14, "O_O_bonds": 0}, "structure_from_the_learned_potentials": {"cell_angstrom": [10.5, 10.5, 30.0], "elements": "O O O O O Si Si O Si Si Si Si O O O O O O Si O O O Si O Si Si O Si Si O O O O O O Si O O O O Si O O O O Si Si Si O O O Si Si Si O O O O O O O Si O O O Si O O Si Si O O Hf Hf O Hf Hf O Hf O O O O O Hf O O O O Hf O O Hf Hf Hf Hf Hf O Hf O O Hf Hf O O O O O O O O Hf O O Hf O Hf O O O O O Hf O O Hf O O O O O Hf O O O O Hf O Hf O O O Hf O Nb Sn O O O O O Sn O O O O O O O Sn O O O Sn Sn O Nb O Sn", "tags": "1110001010101101001111000100110001011100111010110101001111011100011100002121211222111211111221211111222121112222222222212111111221222111211212221111111111111111111111111", "positions_angstrom": [[6.919, 0.644, 9.489], [1.234, 7.825, 10.019], [1.592, 5.065, 14.238], [3.056, 2.138, 5.554], [9.836, 2.84, 7.846], [6.588, 8.017, 8.803], [9.662, 6.656, 12.755], [6.633, 6.939, 7.599], [2.751, 8.217, 9.58], [5.746, 5.693, 7.111], [5.761, 4.474, 13.534], [9.728, 3.36, 6.292], [8.922, 10.192, 10.809], [2.021, 7.566, 17.986], [7.892, 8.933, 8.649], [2.321, 0.644, 11.753], [4.562, 0.267, 6.721], [6.863, 2.815, 7.786], [6.789, 6.766, 11.794], [2.303, 5.564, 10.81], [6.262, 3.226, 14.621], [6.597, 7.168, 10.212], [1.737, 2.535, 6.387], [1.404, 1.349, 7.464], [3.181, 6.99, 6.967], [0.93, 6.211, 10.259], [0.522, 5.616, 8.796], [4.098, 9.515, 7.588], [8.805, 0.761, 12.019], [3.779, 9.404, 13.086], [2.936, 9.624, 8.739], [5.341, 8.984, 8.477], [10.031, 4.957, 6.417], [10.204, 1.55, 12.204], [1.696, 6.51, 6.565], [1.142, 1.764, 11.448], [3.738, 8.219, 10.844], [8.024, 7.466, 15.524], [3.284, 7.019, 8.601], [5.412, 4.876, 8.472], [3.773, 0.394, 12.434], [0.698, 1.676, 9.895], [6.622, 5.177, 12.294], [1.871, 3.975, 7.156], [4.361, 4.012, 12.932], [6.883, 3.196, 6.192], [9.126, 6.27, 15.569], [5.17, 6.212, 15.995], [3.531, 8.483, 6.465], [5.798, 5.145, 17.104], [0.426, 2.668, 5.432], [4.077, 7.981, 12.389], [5.512, 3.273, 8.587], [0.095, 1.511, 8.419], [10.269, 5.956, 11.394], [8.244, 7.284, 12.268], [0.046, 6.907, 16.105], [1.737, 3.129, 11.928], [6.562, 4.777, 6.062], [5.043, 0.643, 11.456], [7.497, 1.729, 11.745], [8.311, 10.314, 9.308], [9.449, 0.382, 8.321], [4.343, 6.039, 6.386], [8.344, 2.953, 5.584], [6.252, 1.451, 10.727], [5.607, 2.807, 10.125], [5.633, 7.613, 12.554], [0.892, 5.282, 7.257], [4.426, 1.811, 6.345], [4.299, 2.592, 7.768], [5.72, 2.302, 5.496], [7.356, 1.909, 24.138], [1.912, 5.754, 19.179], [2.104, 0.766, 24.558], [0.318, 3.0, 20.395], [3.856, 1.916, 24.138], [3.59, 1.799, 18.785], [7.548, 2.556, 20.519], [2.1, 6.019, 24.566], [0.353, 3.169, 22.559], [9.104, 8.459, 24.507], [4.5, 7.261, 18.963], [4.19, 10.211, 16.112], [3.725, 3.098, 20.393], [5.608, 0.765, 24.561], [8.634, 5.202, 16.729], [2.174, 7.107, 20.636], [2.085, 1.891, 20.834], [7.475, 9.146, 19.794], [10.295, 6.928, 19.273], [0.351, 5.694, 22.751], [3.851, 7.169, 24.136], [5.341, 0.731, 18.779], [9.104, 9.827, 23.029], [7.338, 3.517, 16.663], [0.421, 8.355, 20.51], [3.686, 9.745, 18.809], [0.396, 8.716, 17.225], [9.261, 1.804, 20.861], [9.101, 6.017, 24.568], [0.353, 1.912, 24.139], [5.605, 9.83, 23.033], [3.664, 4.676, 18.95], [5.603, 6.021, 24.565], [2.116, 9.665, 20.892], [9.113, 9.253, 20.905], [2.01, 4.427, 20.865], [7.356, 0.444, 22.74], [5.603, 3.208, 24.513], [9.104, 3.204, 24.521], [2.103, 9.833, 23.029], [2.1, 8.46, 24.502], [0.352, 8.42, 22.549], [7.354, 7.166, 24.138], [0.352, 0.447, 22.743], [9.103, 4.576, 23.046], [7.363, 3.167, 22.56], [5.6, 8.462, 24.508], [8.549, 8.619, 18.052], [3.854, 8.421, 22.549], [0.537, 1.896, 18.784], [1.912, 0.63, 19.222], [8.696, 2.373, 15.916], [5.547, 4.462, 20.814], [3.737, 8.42, 17.11], [8.567, 0.061, 13.436], [7.358, 8.416, 22.551], [3.852, 5.694, 22.752], [3.962, 1.234, 13.824], [3.857, 0.447, 22.745], [5.603, 4.582, 23.043], [2.105, 3.207, 24.513], [5.593, 9.403, 20.751], [9.036, 4.37, 20.827], [3.58, 6.497, 16.111], [0.352, 7.168, 24.135], [7.622, 3.706, 18.699], [3.776, 8.467, 20.437], [9.102, 0.761, 24.559], [7.341, 0.63, 19.509], [7.355, 5.693, 22.752], [2.1, 4.58, 23.042], [3.855, 3.169, 22.556], [7.408, 8.97, 16.53], [1.699, 6.979, 14.641], [2.038, 8.672, 15.651], [5.641, 7.747, 16.342], [3.327, 2.192, 16.005], [6.885, 10.484, 15.493], [5.991, 1.986, 17.18], [8.958, 5.405, 19.047], [9.251, 5.67, 14.058], [6.196, 9.465, 18.005], [9.44, 9.734, 16.113], [0.311, 4.527, 18.834], [5.709, 5.696, 14.598], [0.864, 1.098, 14.674], [5.486, 1.932, 20.429], [5.325, 1.357, 15.351], [0.431, 9.619, 19.002], [0.267, 7.661, 13.366], [1.638, 0.049, 17.132], [9.427, 0.832, 14.994], [5.557, 5.555, 19.136], [7.306, 6.564, 19.37], [2.458, 0.702, 15.575], [3.168, 6.873, 13.146], [2.576, 4.749, 12.572]]}, "structure_after_r2SCAN": {"cell_angstrom": [10.5, 10.5, 30.0], "elements": "O O O O O Si Si O Si Si Si Si O O O O O O Si O O O Si O Si Si O Si Si O O O O O O Si O O O O Si O O O O Si Si Si O O O Si Si Si O O O O O O O Si O O O Si O O Si Si O O Hf Hf O Hf Hf O Hf O O O O O Hf O O O O Hf O O Hf Hf Hf Hf Hf O Hf O O Hf Hf O O O O O O O O Hf O O Hf O Hf O O O O O Hf O O Hf O O O O O Hf O O O O Hf O Hf O O O Hf O Nb Sn O O O O O Sn O O O O O O O Sn O O O Sn Sn O Nb O Sn", "tags": "1110001010101101001111000100110001011100111010110101001111011100011100002121211222111211111221211111222121112222222222212111111221222111211212221111111111111111111111111", "positions_angstrom": [[6.908, 0.651, 9.493], [1.192, 7.884, 9.952], [1.468, 5.431, 14.28], [3.056, 2.138, 5.554], [9.836, 2.84, 7.846], [6.588, 8.017, 8.803], [9.647, 6.953, 12.716], [6.633, 6.939, 7.599], [2.73, 8.226, 9.559], [5.746, 5.693, 7.111], [5.634, 4.833, 13.522], [9.728, 3.36, 6.292], [8.9, 10.23, 10.822], [1.887, 8.147, 17.866], [7.892, 8.933, 8.649], [2.241, 0.794, 11.759], [4.562, 0.267, 6.721], [6.863, 2.815, 7.786], [6.782, 6.996, 11.802], [2.226, 5.663, 10.835], [6.123, 3.611, 14.581], [6.561, 7.214, 10.211], [1.737, 2.535, 6.387], [1.404, 1.349, 7.464], [3.181, 6.99, 6.967], [0.867, 6.29, 10.238], [0.522, 5.616, 8.796], [4.098, 9.515, 7.588], [8.78, 0.818, 12.017], [3.738, 9.593, 13.066], [2.936, 9.624, 8.739], [5.341, 8.984, 8.477], [10.031, 4.957, 6.417], [10.118, 1.702, 12.112], [1.696, 6.51, 6.565], [1.079, 1.929, 11.439], [3.693, 8.29, 10.832], [7.914, 8.006, 15.516], [3.284, 7.019, 8.601], [5.412, 4.876, 8.472], [3.714, 0.559, 12.386], [0.715, 1.804, 9.871], [6.609, 5.441, 12.35], [1.871, 3.975, 7.156], [4.26, 4.349, 12.897], [6.883, 3.196, 6.192], [9.009, 6.804, 15.549], [4.974, 6.709, 15.907], [3.531, 8.483, 6.465], [5.537, 5.68, 17.067], [0.426, 2.668, 5.432], [4.061, 8.173, 12.374], [5.512, 3.273, 8.587], [0.095, 1.511, 8.419], [10.21, 6.124, 11.402], [8.236, 7.571, 12.195], [-0.048, 7.437, 16.028], [1.644, 3.269, 12.05], [6.562, 4.777, 6.062], [4.984, 0.7, 11.401], [7.44, 1.746, 11.764], [8.302, 10.319, 9.311], [9.449, 0.382, 8.321], [4.343, 6.039, 6.386], [8.344, 2.953, 5.584], [6.233, 1.475, 10.714], [5.611, 2.841, 10.129], [5.637, 7.886, 12.525], [0.892, 5.282, 7.257], [4.426, 1.811, 6.345], [4.299, 2.592, 7.768], [5.72, 2.302, 5.496], [6.969, 2.654, 24.02], [1.524, 6.408, 19.111], [1.716, 1.51, 24.439], [-0.064, 3.625, 20.294], [3.469, 2.661, 24.019], [3.233, 2.484, 18.637], [7.172, 3.198, 20.45], [1.713, 6.764, 24.447], [-0.034, 3.914, 22.44], [8.716, 9.204, 24.388], [4.295, 7.967, 18.947], [4.006, 10.823, 16.061], [3.36, 3.78, 20.271], [5.221, 1.51, 24.442], [8.438, 5.762, 16.705], [1.798, 7.819, 20.526], [1.723, 2.583, 20.678], [7.048, 9.827, 19.79], [9.993, 7.505, 19.241], [-0.036, 6.439, 22.632], [3.464, 7.914, 24.017], [4.961, 1.378, 18.68], [8.717, 10.572, 22.91], [7.121, 4.056, 16.622], [0.028, 9.054, 20.377], [3.347, 10.397, 18.714], [0.414, 9.329, 16.97], [8.876, 2.457, 20.824], [8.714, 6.762, 24.45], [-0.034, 2.657, 24.02], [5.218, 10.575, 22.914], [3.314, 5.37, 18.85], [5.216, 6.766, 24.446], [1.72, 10.387, 20.77], [8.755, 9.984, 20.771], [1.643, 5.124, 20.762], [6.969, 1.189, 22.622], [5.216, 3.952, 24.394], [8.717, 3.949, 24.402], [1.716, 10.578, 22.91], [1.713, 9.205, 24.383], [-0.035, 9.165, 22.43], [6.967, 7.911, 24.019], [-0.035, 1.192, 22.624], [8.716, 5.321, 22.927], [6.976, 3.912, 22.441], [5.212, 9.206, 24.389], [8.087, 9.19, 18.112], [3.467, 9.166, 22.431], [0.077, 2.451, 18.702], [1.554, 1.298, 19.057], [8.482, 2.91, 15.891], [5.166, 5.147, 20.727], [3.683, 9.051, 17.085], [8.61, 0.179, 13.474], [6.971, 9.161, 22.432], [3.465, 6.438, 22.634], [3.875, 1.511, 13.704], [3.47, 1.192, 22.626], [5.216, 5.326, 22.924], [1.718, 3.952, 24.394], [5.172, 10.158, 20.676], [8.674, 5.038, 20.734], [3.398, 7.071, 15.988], [-0.036, 7.913, 24.016], [7.351, 4.253, 18.626], [3.371, 9.156, 20.348], [8.715, 1.505, 24.44], [6.954, 1.267, 19.423], [6.968, 6.438, 22.633], [1.713, 5.325, 22.923], [3.468, 3.914, 22.437], [7.198, 9.472, 16.533], [1.69, 7.378, 14.609], [1.947, 9.228, 15.474], [5.494, 8.236, 16.259], [3.132, 2.766, 15.703], [6.82, 11.091, 15.446], [5.716, 2.571, 17.099], [8.633, 6.012, 18.942], [9.157, 6.113, 14.085], [5.765, 10.065, 17.867], [9.213, 10.233, 16.2], [-0.025, 5.117, 18.733], [5.556, 6.077, 14.573], [0.531, 1.624, 14.676], [5.104, 2.616, 20.315], [5.169, 1.836, 15.274], [0.21, 10.16, 18.766], [0.295, 7.958, 13.238], [1.495, 0.666, 16.959], [9.066, 1.286, 15.014], [5.214, 6.198, 19.048], [6.98, 7.114, 19.277], [2.237, 1.275, 15.33], [3.149, 7.088, 13.151], [2.421, 4.961, 12.64]]}, "run_times": ["melt and quench of 2 cells with the learned potential PET-MAD, 64 runs (169 atoms): 3,264 to 5,570 s each on 4 vCPUs (AMD EPYC, Intel Xeon).", "r²SCAN relaxation, 126 runs (169 atoms): 157 to 1,310 s each on 16 vCPUs (AMD EPYC, Intel Xeon).", "HSE06 single point, 3 runs (169 atoms): 434 to 859 s each on 16 vCPUs (AMD EPYC, Intel Xeon)."]}